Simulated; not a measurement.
{"formula": "AgCd2GaSe4", "space_group": "I-42m", "property": "point defect", "of": {"defect": "Cd vacancy"}, "method": {"name": "HSE06 supercell at one k-point, with the atoms held where r²SCAN+rVV10 left them after a search in PBEsol, and corrected for its size", "program": "VASP 6.6.1, with our DFT code for the band gap and the permittivities, and pydefect 0.10.1 for the correction", "known_error": "This sort of defect wasn't checked systematically, but donors' levels deeper than 0.1 eV were 0.3 eV from measured ones on average, and anion vacancies' 0.5 eV; it binds localised holes less deeply than our study in r²SCAN, by up to 2 eV in the widest gaps."}, "notes": ["Charges from +4 to −2 were calculated, in a supercell of 48 atoms whose images lie 11.2 Å apart. There, at one mean-value k-point, away from Γ, VASP relaxed 35 defect structures with PBEsol, and then, with r²SCAN+rVV10, the best at each charge that the defect held. A relaxation stops, often at its first step in the second functional, once it is predicted to gain under 4 meV more in the first or 8 meV in the second, and that gain is counted. One that runs out of steps may have up to 50 meV left. The size correction (after Kumagai and Oba) uses a static permittivity of 10.1 to 10.2 by axis.", "Only the nearest neighbours are listed, so longer bonds may be left out.", "The remaining notes are on the crystal's structure and ground state.", "r²SCAN+rVV10 puts Cu's and Ag's filled d levels too high, so such a compound's gap is typically 0.6 to 1.1 eV too narrow, and can close."], "caution": "Some of these results are doubtful; see the notes after them.", "values": {"host_band_gap_eV": 1.44, "stable_charges": [2, 0, -1, -2], "further_charges_may_be_stable": true, "transition_levels": [{"charges": "+2/0", "above_valence_band_eV": null, "below_conduction_band_eV": null}, {"charges": "0/-1", "above_valence_band_eV": null, "below_conduction_band_eV": null}, {"charges": "-1/-2", "above_valence_band_eV": null, "below_conduction_band_eV": null}]}, "structure": {"cell": {"a": 6.053, "c": 11.533}, "sites": [["Ag", "2a", 0, 0, 0], ["Cd", "4d", 0, 0.5, 0.25], ["Ga", "2b", 0, 0, 0.5], ["Se", "8i", 0.2334, 0.2334, 0.383]], "relaxed_in": "r²SCAN+rVV10", "starting_structure": "a calculated one from the Alexandria database"}, "ground_state": {"method": "r²SCAN+rVV10", "program": "our DFT code", "energy_above_hull_meV_per_atom": 2, "magnetic_order": "none"}, "notes_on_the_results": {"notes": ["VASP then ran HSE06 on five of the defect's structures and on the perfect cell, with the atoms held. Those are the states that were stable in r²SCAN or might become so. The valence-band top is the perfect cell's highest level, moved by r²SCAN's step from its k-point to the true top, and the gap of 1.4 eV is HSE06's by our DFT code.", "A carrier that is widely spread in r²SCAN isn't shown to be localised in the hybrid. In so small a cell its exchange with itself and the size correction then make its level too deep, so that isn't settled. In our tests such acceptors came out 0.15 to 0.35 eV deeper than measured.", "A hybrid can put a charge's structures and spins in another order than r²SCAN+rVV10 does, and tends to favour bonds between anions. So any other one that r²SCAN+rVV10 had relaxed was to be repeated too, if by r²SCAN+rVV10's differences of energy it would come within 0.2 eV of being stable in HSE06, within 0.5 eV at a charge that HSE06 hadn't yet run, or within 0.8 eV where it has more such bonds than r²SCAN+rVV10's choice. That added three runs, at a charge of +2, +1 and 0, but none of them changes the stable states. Two further states at a charge of +3 and +1 were left out, since r²SCAN+rVV10 holds their carriers only loosely. One of them may be stable all the same.", "As the Fermi level rises through the gap, the defect's charge goes from +2 to 0, then −1, then −2.", "At a charge of −2, its 4 nearest Se (at first 2.64 Å away) move about 0.3 Å inwards. At a charge of −1, with one unpaired electron and 36% of the atoms' spin on one Se, its 4 nearest Se (at first 2.64 Å away) move by up to 0.4 Å inwards. At a charge of 0, one Se atom nearby moves 1.2 Å towards the site, and then has 1 Se at 2.41 Å, 1 Ag at 2.59 Å and 1 Cd at 2.65 Å, while one other Se atom moves 0.7 Å towards the site. At a charge of +2, one Se atom nearby moves 2.3 Å, into the empty site, and then has 2 Se at 2.42 Å.", "At a charge of 0 or above, the vacancy's holes can bond the anions around it in many ways. So further starting structures brought those anions together, or moved one towards the empty site. The most promising new structures, if any, were also relaxed in r²SCAN+rVV10, and count where it finds them clearly lower. A still lower one isn't ruled out. That near the valence-band top, and at so high a charge, (+2/0) may not lie in the gap at all, given the error of the correction for the cell's size.", "Separate calculations, on this crystal or similar ones, suggest that, at a charge of −1, the vacancy may have a lower structure than this search found, in which an atom of another element has left its own site for the empty one. So the values that this is estimated to change most aren't given, and others may be off by some tenths of an eV. The other values and notes are for the structures that were found, which may persist behind a barrier that wasn't calculated."]}, "run_times": {"this_property": ["Our DFT code, r²SCAN single point, 2 runs (8 atoms): 9 s (75 k-points) and 14 s (200 k-points) on 4 vCPUs (AMD EPYC).", "Our DFT code, r²SCAN single point with band energies, 3 runs (8 atoms, 5×5×5 k-mesh): from 10 s (bands at 3 k-points) to 25 s (bands at 70 k-points) on 4 vCPUs (AMD EPYC), summing to 47 s.", "Our DFT code, HSE06 single point with band energies (8 atoms, 75 k-points, bands at 1 k-point): 47 s on 16 vCPUs (AMD EPYC).", "Our DFT code, r²SCAN DFPT Γ-point phonons, permittivity and Born charges with their ground state (8 atoms, 5×5×5 k-mesh, further k-points of its own for the field's response): 67 s on 16 vCPUs (AMD EPYC).", "pydefect, finite-size charge corrections, 46 runs: 1 to 5 s each on 4 vCPUs, summing to 2.0 min.", "Its runs, timed or not, include those on the perfect crystal, and the semilocal search for the defect's structures."]}}